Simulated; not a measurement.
{"subject": "InGaZnO₄ with Nb on 11.1% of the Ga sites (1.4×10²¹ cm⁻³)", "series": ["Dopants on 11.1% of the Ga sites of InGaZnO₄ (1.4×10²¹ cm⁻³)", "Nb on Ga in InGaZnO₄"], "host": {"name": "InGaZnO₄", "space_group": "R3m", "conventional_vectors_ang": {"a": [-1.655, 2.867, 0.0], "b": [3.311, 0.0, 0.0], "c": [0.0, 0.0, -25.765]}, "about": "Its lattice was relaxed beforehand in our DFT code, with r²SCAN. It's a crystal with its Ga and Zn in separate layers. Real IGZO has those mixed, and in transistors is mostly amorphous.", "conduction_edge_at": "Γ", "valence_edge_at": "0.33 of the way from Γ to Z"}, "cell": {"about": "One neutral dopant in a periodic cell with the undoped lattice, so the dopants form an ordered array, all of them substitutional, with no pairs, clusters or compensating defects. It doesn't show whether so much can be dissolved, or how much of it would be active in a real sample. In particular, one neutral dopant can't form a negative DX centre by taking another's electron.", "formula": "Zn9In9Ga8O36Nb", "nearest_dopants_apart_ang": 9.9, "vectors_ang": [[-4.966, 8.601, 0.0], [9.932, 0.0, 0.0], [4.966, -0.956, -8.588]]}, "structure": {"method": "r²SCAN in VASP 6.6.1 (our patched build), on a k-mesh of 3×3×3, through Γ, with our own optimiser. PBEsol first relaxed 6 starts with no symmetry in a cell of 63 atoms: the dopant on its site, with its neighbours moved out or in, with a bond broken in either of two ways, and shaken. r²SCAN then relaxed the lowest few there, each with the symmetry that it nearly had, and the best once more with no symmetry and a bond stretched. That search was repeated in a cell of 28 atoms, where free electrons cost more, and its best form, if new, was tried too. A form with less symmetry is taken only if it's lower by about 0.03 eV. In r²SCAN, a dopant whose valence differs from the replaced atom's began with a moment, and unless one is given lost it, or was lower without it. A hybrid's own relaxation, which wasn't run, might trap a carrier that this leaves free.", "known_error": "The search can miss a lower form for a dopant with two or more spare electrons. ", "site": "Ga site, beside 5 O", "point_group": "m", "dopant's_move_ang": 0.11, "bonds_ang": ["O 1.883", "O 1.972", "O 1.972", "O 2.051", "O 2.073"], "moment_bohr_magnetons": 1.01, "the_replaced_atom's_bonds_ang": ["O 1.911", "O 1.911", "O 1.911", "O 1.954", "O 1.971"], "atoms_near_the_dopant_ang": ["Nb 0.000 0.000 0.000", "O 0.000 -1.883 0.012", "O -1.653 1.076 -0.008", "O 1.653 1.076 -0.008", "O 0.000 0.118 2.048", "O 0.000 0.110 -2.070", "Zn 0.000 -1.847 -2.613", "Zn -1.682 1.090 -2.573", "Zn 1.682 1.090 -2.573", "Ga 1.714 -2.816 0.018", "Ga -1.714 -2.816 0.018", "Ga 3.337 0.106 0.012", "Ga -3.337 0.106 0.012", "Ga -1.651 3.000 0.017", "Ga 1.651 3.000 0.017", "In 0.000 -1.815 3.135", "In -1.664 1.075 3.086", "In 1.664 1.075 3.086", "O 1.634 -2.742 1.957", "O -1.634 -2.742 1.957", "O 1.636 -2.756 -1.942", "O -1.636 -2.756 -1.942", "O 3.314 -1.802 -0.014", "O -3.314 -1.802 -0.014", "O 3.291 0.116 1.949", "O -3.291 0.116 1.949", "O 3.300 0.119 -1.949", "O -3.300 0.119 -1.949", "O -1.645 2.970 1.961", "O 1.645 2.970 1.961", "O -1.660 2.972 -1.952", "O 1.660 2.972 -1.952", "O 0.000 3.937 -0.023"], "other_forms": [{"energy_over_it_eV": 0.02, "site": "Ga site, beside 5 O", "point_group": "m", "dopant's_move_ang": 0.09, "bonds_ang": ["O 1.914", "O 1.914", "O 1.993", "O 2.050", "O 2.074"], "moment_bohr_magnetons": 0.99}], "notes": ["This cell's shape keeps only a mirror of the crystal's symmetry.", "Another site or form lies close, and the other methods might prefer it."]}, "lattice_strain": {"method": "r²SCAN in VASP 6.6.1 (our patched build): the doped cell's stress, less the undoped cell's and corrected for the plane waves' cutoff and the forces left on its atoms, over the host's stiffness. This is the strain that would free the cell, to first order, averaged over the dopant's orientations. It includes the free carriers' own effect. The bands below are at the undoped lattice, and the gap's further change is the undoped host's under this strain, in r²SCAN.", "known_error": "Against measured lattices, for 17 dopants in Si, Ge, diamond, GaAs, GaSb and two oxides, the median error in the strain over the dopants' density was 0.25 Å³, or 9%, with every sign right, which passed our check. In those oxides, Nb's in SrTiO₃ was 1% too large, and Sn's in In₂O₃ 37% too small. It has no layered host.", "mean_linear_strain_percent": 0.551, "by_axis_percent": {"across c": 0.589, "along c": 0.475}, "linear_strain_over_the_dopants'_density_ang3": 4.04, "gap's_further_change_eV": -0.062}, "bands": {"method": "Each method is a self-consistent run in VASP 6.6.1 (our patched build) on the structure above, with a Gaussian smearing of 0.08 eV and no spin–orbit coupling. Our own script unfolds its orbitals by projecting them on the host's Bloch states. A doped cell's band edge is where most of the weight of the host's edge state has gone, so the dopant's own states may lie in the gap beyond it. Where the dopant splits degenerate states, an edge or valley is the mean of those that fold onto one k-point of the cell. Changes are from the same cell with no dopant, and an edge's own shift is against the mean potential at the cores of the host's atoms beyond the dopant's neighbours. A share on an atom is that of the weight within all the atoms' spheres. Carriers count as free where over half of their orbital (or 35%, if that gives a whole number of them) lies on the host's few states nearest the edge, or nearly all on its nearest dozen, and the edge itself holds some. Two filled orbitals that share one such state evenly count as one. The plane waves reach 430 eV, with the PAW files Ga_d_GW, In_d_GW, Nb_sv, O_GW and Zn_GW. The undoped host's Fermi surface for that many carriers comes from fine k-meshes of its primitive cell, in the same method, at 0 K, and gives the rigid bands' values. The unfolded band's shift and slope at one pair of k-points then give the values with the dopant, and those with the same carriers in a uniform background in its place. Those points lie away from the array's Bragg planes, on HSE06's surface for the nearest of 0.5, 1, 2 or 3 carriers in the cell. An ordered array also slows an orbital just by mixing in the host's states that it folds nearby, as a random alloy wouldn't. So the slope is divided by that which the same mixture of up to 14 of the nearest would have in the rigid bands. The Fermi level and the edges keep the array's repulsion between those states, except among nearly level ones, whose mean is taken. The optical mass is ne²/ε₀ωp², with ωp unscreened, so a measured plasma edge lies lower by about √ε∞. It has no enhancement by phonons. None of these functionals has the carriers' dynamical screening, which narrows a real doped crystal's gap, and only the hybrid has part of their exchange. The absorption edge is the lowest vertical transition that the carriers don't block, whether or not it's allowed, with no excitons or band tails. The band that holds no carriers is taken to shift as its edge does. The array folds host states near the conduction edge onto each other, and the dopant's self-consistent potential mixes them. The scattering potential is the root-mean-square matrix element between those that first become nearly level, about 1.51 eV from the edge and 0.73 Å⁻¹ apart, times the cell's volume. Where a second band is nearly level at the same wavevector, the mean includes the element with it too, which may be zero by symmetry. In the Born approximation the rate of scattering between them goes as its square. It isn't a mobility, and says nothing of scattering between other states. It's left out where the dopant mixes them strongly with further levels. Levels are from the doped cell's valence edge, and their ranges are over the k-points that were run. The dopant's own are the states with over a quarter of their weight on it, within the energies that were looked at.", "known_error": "The masses missed our check against measured plasma energies: for 10 pairs of host and dopant, HSE06's median error was 32%, and the meta-GGAs' 19 to 34%. In HSE06, Mo in In₂O₃ got no mass, and counts as a miss. P in Ge was within 1%, Sn in In₂O₃ about 10% too light, C in GaAs 45% too heavy, and Nb in SrTiO₃ 65% too light. Two labs' masses for Al in ZnO themselves differ by a factor of 1.8. The rise of the absorption edge, or of the Fermi level over the valence edge, missed our check: for 10 donors in oxides and GaN, HSE06's was always above the measured one, by a median of 0.24 eV, or 82%, and the meta-GGAs' by 0.23 to 0.29 eV. It had the right order in 39 of the 41 pairs of one lab's samples that differ by over 0.05 eV. The gap's narrowing by carriers missed our check: for Si in β-Ga₂O₃ and Zn in GaAs, HSE06 gave only about 12% of that inferred from measurements, and the meta-GGAs about 5%. Which of a dopant's carriers are bound, and its own levels, weren't checked against measurements, and one dopant in a cell can't be a mixture of charge states. Mo on 6.25% of In₂O₃'s In sites has no free electrons here in HSE06, though measured Mo-doped films have 2 to 5×10²⁰ cm⁻³. In our tests on F in ZnO and Al in Si, a cutoff of 620 eV with finer grids moved the meta-GGAs' change of gap, Fermi level and mass by at most 1%. For Al in 54 atoms of Si, a finer k-mesh moved HSE06's by 3%, 1% and under 1%. The array's shape matters. For 147 dopants in two shapes of cell, scaled to one concentration, r²SCAN's change of gap differed by a median of 0.012 eV (28% of it), and for one in ten by over 0.04 eV, or more than its own size. Between two shapes of cell, for 120 donors and acceptors in r²SCAN, the dopant's effect on the Fermi level differed by a median of 0.006 eV (2% of its depth), and for one in ten by over 0.04 eV (9%). Its effect on the mass differed by under 4% of the mass for nine in ten. ", "HSE06, a screened hybrid": {"k_mesh": "2×2×2, shifted off Γ", "spin": "It was started with a moment, and the array's moments are all parallel. An edge's level is the two spins' mean.", "outcome": "Each dopant gives 1 free electron to the host's conduction band, or 1.4×10²¹ cm⁻³.", "moment_bohr_magnetons": {"cell": 1.0, "in_the_dopant's_sphere": 0.78, "in_its_neighbours'": 0.04}, "undoped_gap_eV": 2.995, "gap_change_eV": -0.026, "conduction_edge": {"shift_eV": -0.087, "weight_kept_percent": 96, "on_the_dopant_percent": 0.9, "minority_spin_over_majority_eV": 0.017}, "valence_edge": {"shift_eV": -0.061, "weight_kept_percent": 94, "on_the_dopant_percent": 0.3, "minority_spin_over_majority_eV": 0.009}, "free_electrons": {"with_the_dopant": {"fermi_level_above_the_conduction_edge_eV": 1.306, "fermi_level_above_the_valence_edge_eV": 4.274, "absorption_edge's_rise_eV": 1.282, "optical_mass_in_electron_masses": 0.46, "unscreened_plasma_energy_eV": 2.02}, "undoped_in_a_uniform_background": {"gap_change_eV": -0.13, "fermi_level_above_the_conduction_edge_eV": 1.374, "absorption_edge's_rise_eV": 1.253, "optical_mass_in_electron_masses": 0.441, "unscreened_plasma_energy_eV": 2.06}, "undoped_with_rigid_bands": {"fermi_level_above_the_conduction_edge_eV": 1.329, "absorption_edge's_rise_eV": 1.338, "optical_mass_in_electron_masses": 0.453, "optical_mass_by_axis": {"across c": 0.424, "along c": 0.526}, "unscreened_plasma_energy_eV": 2.04, "states_at_the_fermi_level_per_eV_cm3": 2e+21}}, "band_at_the_fermi_surface": {"slope_over_the_undoped_band's": 0.99, "with_only_the_seven_nearest_put_down_to_the_array": 0.98, "with_the_array's_own_slowing": 0.98, "weight_kept_percent": 95, "on_the_dopant_percent": 2.6, "mostly_in_its_shell": "d", "on_the_replaced_atom_when_undoped_percent": 1.8}, "scattering_potential_for_electrons_eV_ang3": 50.0, "impurity_bands_in_the_gap": [{"spin": "majority", "mean_eV": 2.88, "range_eV": [2.88, 2.9], "filled_percent": 100, "on_the_dopant_percent": 76, "on_its_neighbours_percent": 16, "can_hold_electrons": 1}], "dopant's_own_levels": [{"shell": "d", "lies": "in the gap", "spin": "majority", "mean_eV": 2.88, "range_eV": [2.88, 2.89], "filled_percent": 100, "on_the_dopant_percent": 76}, {"shell": "d", "lies": "in the conduction band", "spin": "majority", "mean_eV": 5.39, "range_eV": [5.12, 5.7], "filled_percent": 0, "on_the_dopant_percent": 61}, {"shell": "d", "lies": "in the conduction band", "spin": "minority", "mean_eV": 5.83, "range_eV": [5.47, 6.23], "filled_percent": 0, "on_the_dopant_percent": 56}], "energies_looked_at_eV": [-1.1, 6.5]}, "r²SCAN, a meta-GGA": {"k_mesh": "3×3×3, through Γ", "spin": "It was started with a moment, and the array's moments are all parallel. An edge's level is the two spins' mean.", "outcome": "Each dopant gives 1 free electron to the host's conduction band, or 1.4×10²¹ cm⁻³.", "moment_bohr_magnetons": {"cell": 1.01, "in_the_dopant's_sphere": 0.76, "in_its_neighbours'": 0.05}, "undoped_gap_eV": 1.749, "gap_change_eV": 0.11, "conduction_edge": {"shift_eV": 0.051, "weight_kept_percent": 96, "on_the_dopant_percent": 0.9, "minority_spin_over_majority_eV": 0.017}, "valence_edge": {"shift_eV": -0.059, "weight_kept_percent": 96, "on_the_dopant_percent": 0.3, "minority_spin_over_majority_eV": 0.008}, "free_electrons": {"with_the_dopant": {"fermi_level_above_the_conduction_edge_eV": 1.268, "fermi_level_above_the_valence_edge_eV": 3.126, "absorption_edge's_rise_eV": 1.381, "optical_mass_in_electron_masses": 0.489, "unscreened_plasma_energy_eV": 1.96}, "undoped_in_a_uniform_background": {"gap_change_eV": -0.002, "fermi_level_above_the_conduction_edge_eV": 1.344, "absorption_edge's_rise_eV": 1.35, "optical_mass_in_electron_masses": 0.463, "unscreened_plasma_energy_eV": 2.01}, "undoped_with_rigid_bands": {"fermi_level_above_the_conduction_edge_eV": 1.338, "absorption_edge's_rise_eV": 1.346, "optical_mass_in_electron_masses": 0.464, "optical_mass_by_axis": {"across c": 0.444, "along c": 0.512}, "unscreened_plasma_energy_eV": 2.01, "states_at_the_fermi_level_per_eV_cm3": 2.1e+21}}, "band_at_the_fermi_surface": {"slope_over_the_undoped_band's": 0.95, "with_only_the_seven_nearest_put_down_to_the_array": 0.95, "with_the_array's_own_slowing": 0.94, "weight_kept_percent": 93, "on_the_dopant_percent": 3.3, "mostly_in_its_shell": "d", "on_the_replaced_atom_when_undoped_percent": 1.8}, "scattering_potential_for_electrons_eV_ang3": 52.0, "dopant's_own_levels": [{"shell": "d", "lies": "in the conduction band", "spin": "majority", "mean_eV": 2.79, "range_eV": [2.73, 2.82], "filled_percent": 100, "on_the_dopant_percent": 69}, {"shell": "d", "lies": "in the conduction band", "spin": "majority", "mean_eV": 4.02, "range_eV": [3.72, 4.36], "filled_percent": 0, "on_the_dopant_percent": 58}, {"shell": "d", "lies": "in the conduction band", "spin": "minority", "mean_eV": 4.49, "range_eV": [4.04, 4.86], "filled_percent": 0, "on_the_dopant_percent": 60}], "energies_looked_at_eV": [-1.2, 5.4]}, "TASK, a meta-GGA made for band gaps": {"k_mesh": "3×3×3, through Γ", "spin": "It was started with a moment, and the array's moments are all parallel. An edge's level is the two spins' mean.", "outcome": "Each dopant gives 1 free electron to the host's conduction band, or 1.4×10²¹ cm⁻³.", "moment_bohr_magnetons": {"cell": 1.03, "in_the_dopant's_sphere": 0.83, "in_its_neighbours'": -0.02}, "undoped_gap_eV": 2.671, "gap_change_eV": 0.077, "conduction_edge": {"shift_eV": 0.012, "weight_kept_percent": 96, "on_the_dopant_percent": 1.1, "minority_spin_over_majority_eV": 0.037}, "valence_edge": {"shift_eV": -0.065, "weight_kept_percent": 96, "on_the_dopant_percent": 0.3, "minority_spin_over_majority_eV": 0.008}, "free_electrons": {"undoped_in_a_uniform_background": {"gap_change_eV": -0.034, "fermi_level_above_the_conduction_edge_eV": 1.261, "absorption_edge's_rise_eV": 1.239, "optical_mass_in_electron_masses": 0.47, "unscreened_plasma_energy_eV": 2.0}, "undoped_with_rigid_bands": {"fermi_level_above_the_conduction_edge_eV": 1.249, "absorption_edge's_rise_eV": 1.26, "optical_mass_in_electron_masses": 0.474, "optical_mass_by_axis": {"across c": 0.443, "along c": 0.549}, "unscreened_plasma_energy_eV": 1.99, "states_at_the_fermi_level_per_eV_cm3": 2.1e+21}}, "dopant's_own_levels": [{"shell": "d", "lies": "in the conduction band", "spin": "majority", "mean_eV": 2.99, "range_eV": [2.98, 3.0], "filled_percent": 100, "on_the_dopant_percent": 77}, {"shell": "d", "lies": "in the conduction band", "spin": "majority", "mean_eV": 3.98, "range_eV": [3.92, 3.99], "filled_percent": 0, "on_the_dopant_percent": 74}, {"shell": "d", "lies": "in the conduction band", "spin": "majority", "mean_eV": 4.45, "range_eV": [4.0, 4.86], "filled_percent": 0, "on_the_dopant_percent": 60}, {"shell": "d", "lies": "in the conduction band", "spin": "minority", "mean_eV": 5.13, "range_eV": [4.68, 5.69], "filled_percent": 0, "on_the_dopant_percent": 65}], "energies_looked_at_eV": [-1.2, 6.2], "notes": ["We couldn't follow the unfolded band at the sampled k-points, where the dopant mixes strongly with it or another band crosses it, so it's given no Fermi level or mass."]}, "LAK, a meta-GGA made for gaps and bonding": {"k_mesh": "3×3×3, through Γ", "spin": "It was started with a moment, and the array's moments are all parallel. An edge's level is the two spins' mean.", "outcome": "Each dopant gives 1 free electron to the host's conduction band, or 1.4×10²¹ cm⁻³.", "moment_bohr_magnetons": {"cell": 1.01, "in_the_dopant's_sphere": 0.78, "in_its_neighbours'": 0.05}, "undoped_gap_eV": 1.981, "gap_change_eV": 0.125, "conduction_edge": {"shift_eV": 0.066, "weight_kept_percent": 96, "on_the_dopant_percent": 1.0, "minority_spin_over_majority_eV": 0.016}, "valence_edge": {"shift_eV": -0.06, "weight_kept_percent": 96, "on_the_dopant_percent": 0.3, "minority_spin_over_majority_eV": 0.009}, "free_electrons": {"with_the_dopant": {"fermi_level_above_the_conduction_edge_eV": 1.235, "fermi_level_above_the_valence_edge_eV": 3.342, "absorption_edge's_rise_eV": 1.362, "optical_mass_in_electron_masses": 0.494, "unscreened_plasma_energy_eV": 1.95}, "undoped_in_a_uniform_background": {"gap_change_eV": 0.017, "fermi_level_above_the_conduction_edge_eV": 1.312, "absorption_edge's_rise_eV": 1.337, "optical_mass_in_electron_masses": 0.463, "unscreened_plasma_energy_eV": 2.02}, "undoped_with_rigid_bands": {"fermi_level_above_the_conduction_edge_eV": 1.309, "absorption_edge's_rise_eV": 1.317, "optical_mass_in_electron_masses": 0.464, "optical_mass_by_axis": {"across c": 0.443, "along c": 0.511}, "unscreened_plasma_energy_eV": 2.01, "states_at_the_fermi_level_per_eV_cm3": 2.1e+21}}, "band_at_the_fermi_surface": {"slope_over_the_undoped_band's": 0.94, "with_only_the_seven_nearest_put_down_to_the_array": 0.94, "with_the_array's_own_slowing": 0.93, "weight_kept_percent": 92, "on_the_dopant_percent": 4.1, "mostly_in_its_shell": "d", "on_the_replaced_atom_when_undoped_percent": 1.9}, "scattering_potential_for_electrons_eV_ang3": 51.0, "dopant's_own_levels": [{"shell": "d", "lies": "in the conduction band", "spin": "majority", "mean_eV": 2.66, "range_eV": [2.65, 2.68], "filled_percent": 100, "on_the_dopant_percent": 76}, {"shell": "d", "lies": "in the conduction band", "spin": "majority", "mean_eV": 4.14, "range_eV": [3.82, 4.46], "filled_percent": 0, "on_the_dopant_percent": 61}, {"shell": "d", "lies": "in the conduction band", "spin": "minority", "mean_eV": 4.64, "range_eV": [4.22, 5.04], "filled_percent": 0, "on_the_dopant_percent": 63}], "energies_looked_at_eV": [-1.2, 5.6]}, "agreement": "The methods agree on the number of free carriers. At the undoped lattice the gap narrows in HSE06, and widens in r²SCAN, TASK and LAK. Against the rigid bands', the optical mass changes by no more than 8% in HSE06, r²SCAN and LAK."}, "run_times": ["PBEsol relaxation of a doped cell in VASP, 12 runs (28 to 63 atoms): 154 to 2,190 s each on 8 vCPUs (AMD EPYC, Intel Xeon).", "r²SCAN relaxation of a doped cell in VASP, 12 runs (28 to 63 atoms): 997 to 5,275 s each on 32 vCPUs (AMD EPYC, Intel Xeon).", "r²SCAN relaxation of a doped cell in VASP, 2 runs (28 atoms): 931 to 1,612 s each on 16 vCPUs (AMD EPYC, Intel Xeon).", "r²SCAN bands of the doped cell in VASP (63 atoms): 1,068 s on 32 vCPUs (AMD EPYC).", "r²SCAN bands of the undoped cell in VASP (63 atoms): 956 s on 32 vCPUs (AMD EPYC).", "r²SCAN bands of the undoped cell with carriers in a uniform background in VASP (63 atoms): 1,035 s on 32 vCPUs (AMD EPYC).", "TASK bands of the doped cell in VASP (63 atoms): 2,588 s on 32 vCPUs (AMD EPYC).", "TASK bands of the undoped cell in VASP (63 atoms): 1,059 s on 32 vCPUs (AMD EPYC).", "TASK bands of the undoped cell with carriers in a uniform background in VASP (63 atoms): 1,201 s on 32 vCPUs (AMD EPYC).", "LAK bands of the doped cell in VASP (63 atoms): 2,398 s on 32 vCPUs (AMD EPYC).", "LAK bands of the undoped cell in VASP (63 atoms): 660 s on 32 vCPUs (AMD EPYC).", "LAK bands of the undoped cell with carriers in a uniform background in VASP (63 atoms): 669 s on 32 vCPUs (AMD EPYC).", "HSE06 bands of the doped cell in VASP (63 atoms): 17,341 s on 32 vCPUs (AMD EPYC).", "HSE06 bands of the undoped cell in VASP (63 atoms): 5,249 s on 32 vCPUs (AMD EPYC).", "HSE06 bands of the undoped cell with carriers in a uniform background in VASP (63 atoms): 11,354 s on 32 vCPUs (Intel Xeon).", "r²SCAN stress of the doped cell in VASP (63 atoms): 2,000 s on 32 vCPUs (AMD EPYC).", "r²SCAN stress of the undoped cell in VASP (63 atoms): 613 s on 32 vCPUs (AMD EPYC)."]}